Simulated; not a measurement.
{"formula": "Bi3InMo2O12", "space_group": "C2/c", "property": "point defect", "of": {"defect": "Pb on Bi's site", "site": ["Bi", "4e", 0, 0.1601, 0.25]}, "method": {"name": "r²SCAN supercell at one k-point, searched from several starting structures in PBEsol, relaxed in VASP, given its energies by single points in our DFT code, corrected for its size, and set against HSE06's band edges", "program": "VASP 6.6.1 for the supercells' structures, with our DFT code for their energies, our DFT code for the band edges and the permittivity, and pydefect 0.10.1 for the correction", "known_error": "Twenty-four acceptors' levels were 0.26 eV from measured ones on average, and mostly too deep, and localised holes were up to 0.8 eV too deep; formation energies were 0.5 eV off for Schottky and Frenkel pairs, nearly all in halides, and a like calculation of neutral oxygen vacancies was 0.8 eV off. All those tests but the oxygen vacancies' had VASP's energies for the supercells, and not our DFT code's. The cells weren't relaxed again in our DFT code, which would usually change the energies only slightly."}, "notes": ["Spin–orbit coupling is left out, and could move a level in the 6p shell of Pb by half an eV or more, though hardly one in its 6s shell.", "Only the nearest neighbours are listed, so longer bonds may be left out. In such a compound of Bi and Mo, HSE06's gap may be too wide as well as too narrow, and the levels' depths err with it. The edges' error also passes into the formation energies of charged states, and of those with a shallow or localised carrier.", "The remaining notes are on the crystal's structure and ground state.", "With spin–orbit coupling a gap in r²SCAN is usually too narrow, so it needn't be nearer the real one than the gap without."], "caution": "Some of these results are doubtful; see the notes after them.", "values": {"host_band_gap_eV": 3.96, "stable_charges": null, "transition_levels": [{"charges": "+1/0", "above_valence_band_eV": null, "below_conduction_band_eV": null}, {"charges": "0/-1", "above_valence_band_eV": 0.92, "below_conduction_band_eV": 3.04, "kind": "hole localised at the defect"}], "formation_energy_with_fermi_level_at_valence_band_top_eV": {"+1": null, "0": 1.46, "-1": 2.38}, "formation_energy_with_fermi_level_in_mid_gap_eV": 0.4, "growth_for_these_energies": {"favours_the_defect": "most", "chemical_potentials_from_elements_at_0_K_eV": {"Pb": -1.56, "Bi": -1.62}, "in_equilibrium_with": ["O₂ gas at 1000 K and 1 bar", "solid In₂O₃ from the Materials Project", "solid Bi₁₀Mo₃O₂₄ from the Materials Project", "solid PbMoO₄ from the Materials Project"]}, "unpaired_electrons": {"+1": 0, "0": 1, "-1": 0}}, "structure": {"cell": {"a": 17.058, "b": 11.62, "c": 5.37, "beta": 104.87}, "sites": [["Bi", "4e", 0, 0.1601, 0.25], ["Bi", "8f", 0.1563, 0.3822, 0.4352], ["In", "4e", 0, 0.5937, 0.25], ["Mo", "8f", 0.1683, 0.1276, 0.9274], ["O", "8f", 0.0516, 0.2921, 0.5255], ["O", "8f", 0.0854, 0.477, 0.0869], ["O", "8f", 0.0957, 0.0428, 0.7197], ["O", "8f", 0.1159, 0.2146, 0.118], ["O", "8f", 0.2163, 0.2126, 0.7381], ["O", "8f", 0.2466, 0.045, 0.1326]], "relaxed_in": "r²SCAN", "starting_structure": "a guess, made by putting other elements into another crystal's structure, and relaxing or resizing it with learned potentials"}, "ground_state": {"method": "r²SCAN", "program": "our DFT code", "energy_above_hull_meV_per_atom": 0, "magnetic_order": "none"}, "notes_on_the_results": {"notes": ["Charges from +1 to −1 were calculated, in a supercell of 72 atoms whose images lie 10.6 Å apart. There, at one mean-value k-point, away from Γ, VASP relaxed ten defect structures with PBEsol, and then, with r²SCAN, the best at each charge that the defect held. A relaxation stops, often at its first step in the second functional, once it is predicted to gain under 4 meV more in the first or 8 meV in the second, and that gain is counted. One that runs out of steps may have up to 50 meV left. The size correction (after Kumagai and Oba) uses a static permittivity of 21 to 27 by axis. Of two sites it is on the one that is lowest at a charge of −1, by 0.15 eV in PBEsol. Its other charges were started only there, and on another site its levels may differ.", "Aligned by the mean electrostatic potential, HSE06's valence-band top lies 0.49 eV below r²SCAN's, and its conduction-band bottom 0.29 eV above r²SCAN's, whose gap is 3.18 eV with the supercell's settings. These values leave out spin–orbit coupling, which narrows the ground state's gap by 0.15 eV. Unless it is said below, a deep level stays put while those edges move, so its depth changes by that edge's shift.", "The formation energies and levels are from single points in our DFT code with r²SCAN, at the same k-point, on the structures that VASP relaxed: the perfect cell's and the defect's at charges of +1, 0 and −1, and also as the trapped hole distorts it. The elements' energies are our DFT code's too, as the chemical potentials are. The structures, the spins, the orbitals that decide which states count and the relaxation that follows a capture are VASP's. So are r²SCAN's own gap and band edges above, and the energy by which the perfect crystal traps a carrier, which therefore compares only roughly with the energies here.", "At the level (0/−1) the hole is localised on and around one Pb (one with 4 O neighbours). Its energy is taken from the orbital that it empties, in the distorted cell with that orbital filled, since r²SCAN would spread it out, and moves with the valence-band top from r²SCAN to HSE06. In our tests holes that spread this far over their neighbours came out 0.2 to 0.3 eV too deep in a cell of the usual size.", "At a charge of −1, it has 4 O at 2.32 to 2.51 Å, where Bi had 4 O at 2.16 to 2.35 Å. At a charge of +1, it has 7 O at 2.19 to 2.57 Å, where Bi had 4 O at 2.16 to 2.35 Å. At a charge of 0 the defect has the localised hole. 31% of its orbital is on one Pb, with 25% in all on two O nearby. The Pb's 4 bonds to O, of 2.32 to 2.51 Å, shorten by 0.11 Å.", "The following capture's numbers are only for information, and aren't settled, since the carrier is loosely trapped, and in GaN such a one's emission came out 0.8 eV too low. At a charge of 0 the defect can capture an electron from the conduction-band bottom, which frees 3.04 eV. The atoms then move, by 2.6 amu^½ Å in mass-weighted distance, and give 0.68 eV to phonons, so the emission peaks at 2.36 eV. Of that relaxation, 0.28 eV is the correction for the cell's size, mostly for the ions' polarisation beyond it. The motion and its forces are only those within the cell. By the forces that set off that motion, the phonons' mean energy is 61 meV, and so the Huang–Rhys factor is 11. That makes the band 0.48 eV wide at half its height in the cold, and 0.53 eV at 300 K. The two states' parabolas cross 2.1 eV up, which is the classical barrier to capture without light. Any error in HSE06's gap passes into these energies.", "This method gives each carrier all of its band edge's move from r²SCAN to HSE06, or none of it, though a carrier may really take a part. Carriers that several atoms near the defect share are given none, which may leave the calculated state too low at a charge of +1. So the energy at a charge of +1 turns on that, and isn't settled. That leaves the list of stable charges and the level (+1/0) unsettled.", "By this method a hole also traps itself in the perfect crystal, by 0.35 eV, so no more than the rest of its depth binds it to the defect.", "These numbers aren't settled, and are only for information. The charges that came out stable are +1, 0 and −1. With the Fermi level at the valence-band top, the formation energy came out at 0.57 eV at a charge of +1. Counted from the valence-band top, the runs put the level (+1/0) at 0.90 eV.", "O₂ is taken as no richer than at 1000 K and 1 bar, and all else is at 0 K. With the Fermi level less than 1.57 eV below the conduction-band bottom its energy is below zero, so it would form until it had pushed the Fermi level back.", "The remaining notes are on the crystal's structure and ground state.", "The ground state's band edges weren't searched for again with spin–orbit coupling, so its gap with that may be too wide.", "Without spin–orbit coupling, a wide gap in r²SCAN of an oxide of Bi is typically within about 10% of the measured edge of absorption."]}, "run_times": {"this_property": ["Our DFT code, r²SCAN single point (36 atoms, 24 k-points): 15 s on 4 vCPUs (AMD EPYC).", "Our DFT code, r²SCAN single point (36 atoms, 105 k-points): 13 s on 16 vCPUs (AMD EPYC).", "Our DFT code, HSE06 single point with band energies (36 atoms, 12 k-points, bands at 4 k-points): 4.5 min on 16 vCPUs (Intel Xeon).", "Our DFT code, r²SCAN single point with band energies (36 atoms, 45 k-points, bands at 4 k-points): 21 s on 16 vCPUs (Intel Xeon).", "Our DFT code, r²SCAN DFPT Γ-point phonons, permittivity and Born charges with their ground state (36 atoms, 24 k-points, further k-points of its own for the field's response): 4.0 min on 16 vCPUs (Intel Xeon).", "pydefect, finite-size charge corrections, 19 runs: 2 to 5 s each on 4 vCPUs, summing to 45 s.", "Our DFT code, r²SCAN single point, 5 runs (72 atoms, 1 k-point): from 26 s (charged cell) to 51 s (spin-polarised) on 4 vCPUs (Intel Xeon), summing to 2.9 min.", "Our DFT code, r²SCAN single point with band energies (36 atoms, 45 k-points, bands at 12 k-points): 93 s on 4 vCPUs (Intel Xeon).", "Its runs, timed or not, include those on the perfect crystal, and any on an element, but not those behind its hull of competing phases."]}}